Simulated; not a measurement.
{"step": "(EtCp)* + O* → cyclo[C(CH2CH2)CHCHCHCH]* + OH*", "abbreviations": {"EtCp": "ethylcyclopentadienyl, C7H9"}, "face": "Ru(10-11)", "about": "Part of a network of reactions for the thermal atomic layer deposition of Ru on itself. The slab was cut from the crystal at rev-vdW-DF2's lattice (a = 2.711, c = 4.276 Å), and is 6.5 Å thick, with its lowest 50% of atoms held. In rev-vdW-DF2 its surface energy is 10% above that of the lowest face that was tried, (0001). In rev-vdW-DF2's tests of this slab with Cl, CO and an adatom, a finer k-mesh than the energies' moved an energy of adsorption by up to 0.02 eV (1.0%), a wider cell (where the site was the same) by 0.008 eV (0.4%), and more held layers by 0.09 eV (4.8%), where the percentages are of those energies' mean size.", "method": "Plane-wave PAW DFT in our DFT code. rev-vdW-DF2 made the structures and vibrations, from starts that learned potentials proposed, and r²SCAN+rVV10, optB88-vdW and RPBE are single points on those structures. optB88-vdW is close kin to rev-vdW-DF2, so their agreement shows little, and RPBE has no dispersion, so it binds large fragments too weakly. A star marks what is adsorbed. Each fragment is alone in its cell on a clean face, where a film that grows is crowded and rough. Energies are electronic, with no zero-point energy unless they say so. The slab is Ru56, with its lowest 28 atoms held, in a cell of 0.93 nm² by 22.5 Å, with a dipole correction. Its k-mesh is 2×2 shifted for structures and 3×3 for energies, which are extrapolated from a Gaussian smearing of 0.2 eV. Each energy had a search for lower electronic states. rev-vdW-DF2's also tested for a magnet, and the other methods have spin only where it found one. Wavenumbers are with the slab held still, so by the reduced mass the stretch of a bond to one of its atoms is too low, by up to about half where that atom is much the lighter. Reactants and products are each at their lowest found, and apart, from runs that aren't among those timed here. Atoms count as bonded within 1.22 times the sum of their covalent radii plus 0.1 Å, and hollows of different stacking aren't told apart.", "search": "The learned potential PET-MAD began 18 scans and 40 guesses with the bonds half made, and refined the lowest, which it also tried at 24 other places. Another learned potential climbed from 32 copies of the lowest tops. DFT tried 3 of the lowest paths, and a lower one may exist. Moves between sites and conformers are taken to be faster than the step. One calculator jumped between all these structures, which is the likely cause of any warning on its trajectory's energy.", "known_errors": ["Against 15 barriers of small molecules on Ru, Rh, Ir and NiAl, derived from measurements (three are those of functionals that match molecular beams, one of them RPBE), the mean absolute error was 0.41 eV (46% of the mean size) in rev-vdW-DF2, 0.50 (55%) in r²SCAN+rVV10, 0.35 (39%) in optB88-vdW and 0.16 (18%) in RPBE. On average rev-vdW-DF2 put the 7 from the gas 0.56 eV (77%) too low, the 5 splittings on the surface 0.29 eV (31%) too low and the 3 recombinations 0.28 eV (22%) too high. In rev-vdW-DF2, 29 differences between them of over 0.2 eV (0.87 on average) were 58% off, and 86% had the right sign. So rev-vdW-DF2 missed our pass mark (0.2 eV and 25%, with differences under 50% off and 85% right in sign). RPBE met it. Trends between faces are barely tested. No measured case had a halogen, a precursor or a large ligand, or was on Mo or a silicide.", "A random 162 steps were searched again on PET-MAD alone, about three times as hard and from another seed. In rev-vdW-DF2 its top was over 0.1 eV lower (about 14% of a typical barrier) in 24, and that much higher in 11. Only 10 of the lower ones were converged saddles that lead to the products, and those were at most 0.5 eV lower.", "As a test of the program alone, VASP made r²SCAN+rVV10 single points on the same structures for 1099 steps of smaller fragments without spin. Its barriers differed from our DFT code's by a mean 0.004 eV (0.6% of their mean size), and by at most 0.03."], "outcome": "The top is a saddle that was converged on DFT's forces, with a negative curvature along its mode. DFT relaxations from its two sides gave the structures before and after it. Those could stop at 0.05 eV/Å, so either may be a shelf and no true minimum.", "top_above_the_reactants_eV": {"rev-vdW-DF2": 1.48, "r²SCAN+rVV10": 1.57, "optB88-vdW": 1.53, "RPBE": 1.69, "range": "0.21 eV, 13% of their mean size (0.09 eV without RPBE)"}, "reaction_energy_eV": {"rev-vdW-DF2": 0.28, "r²SCAN+rVV10": 0.22, "optB88-vdW": 0.32, "RPBE": 0.48, "range": "0.26 eV, 80% of their mean size (0.10 eV without RPBE)", "signs": "agree"}, "rates": {"about": "By transition-state theory, at kT/h over the highest in free energy of the top and the two sides, with no tunnelling, diffusion or count of equivalent paths. Where two fragments meet, a constant is per site, and is to be multiplied by both coverages. The adsorbate's atoms vibrate harmonically on a rigid slab, with imaginary modes and those under 50 cm⁻¹ raised to that, which understates the entropy of what is loosely bound.", "°C": [200, 300, 400], "forward": {"rev-vdW-DF2_zero_point_change_to_the_top_eV": -0.16, "rev-vdW-DF2_prefactor_over_the_top_at_300_°C_per_s": "2.7e+12", "log10_rate_constant_per_s": {"rev-vdW-DF2": [-1.7, 0.8, 2.6], "r²SCAN+rVV10": [-2.6, 0.1, 2.0], "optB88-vdW": [-2.2, 0.4, 2.2], "RPBE": [-3.9, -1.0, 1.0], "range": [2.2, 1.8, 1.6], "range_without_RPBE": [0.9, 0.7, 0.6]}}, "backward": {"rev-vdW-DF2_zero_point_change_to_the_top_eV": -0.15, "rev-vdW-DF2_prefactor_over_the_top_at_300_°C_per_s": "3.8e+12", "log10_rate_constant_per_s": {"rev-vdW-DF2": [1.4, 3.3, 4.7], "r²SCAN+rVV10": [-0.2, 2.0, 3.6], "optB88-vdW": [1.3, 3.3, 4.7], "RPBE": [1.3, 3.3, 4.7], "range": [1.6, 1.3, 1.1], "range_without_RPBE": [1.6, 1.3, 1.1]}}}, "in_rev-vdW-DF2": {"apart": {"(EtCp)*": "C to 1 Ru (×3); C to 2 Ru (×2)", "O*": "O to 3 Ru", "cyclo[C(CH2CH2)CHCHCHCH]*": "C to 2 Ru (×3); H to 1 Ru; C to 1 Ru (×3)", "OH*": "O to 3 Ru"}, "along_the_path": {"before": {"eV_against_the_top_on_the_structures_mesh": -1.02, "parting_C1–H2_Å": 1.12, "forming_H2–O17_Å": 2.69, "bonded": "C to 1 Ru (×3); C to 2 Ru (×2); O to 2 Ru"}, "top": {"eV_against_the_top_on_the_structures_mesh": 0.0, "parting_C1–H2_Å": 1.5, "forming_H2–O17_Å": 1.34, "bonded": "C to 1 Ru (×4); H to 1 Ru; C to 2 Ru (×2); O to 2 Ru"}, "after": {"eV_against_the_top_on_the_structures_mesh": -0.92, "parting_C1–H2_Å": 2.52, "forming_H2–O17_Å": 0.98, "bonded": "C to 1 Ru (×4); C to 2 Ru (×2); O to 2 Ru"}}, "at_the_top": {"bonds_to_the_slab_Å": {"C1–Ru(s)": [2.28], "H2–Ru(s)": [1.99], "C8–Ru(s)": [2.17], "C9–Ru(s)": [2.17], "C11–Ru(s)": [2.15], "C13–Ru(s)": [2.29, 2.4], "C15–Ru(s)": [2.27, 2.43], "O17–Ru(s)": [1.99, 2.01]}, "own_bonds_Å": {"C1–C5": 1.54, "C5–C8": 1.51, "C8–C9": 1.49, "C9–C11": 1.48, "C11–C13": 1.46, "C8–C15": 1.47, "C13–C15": 1.49}, "bader_charge_e": -1.31, "bader_charges_e": {"C1": -0.27, "C5": 0.06, "C8": -0.1, "C9": -0.15, "C11": -0.13, "C13": -0.19, "C15": -0.19, "O17": -0.92}, "work_function_eV": {"clean": 5.2, "with_it": 4.27}, "d_band_centre_of_the_bonded_atoms_when_clean_eV": -1.38, "largest_move_of_a_slab_atom_Å": 0.11, "wavenumbers_cm-1": "1529i 107 138 159 200 250 275 300 311 351 385 397 417 496 518 541 562 669 715 741 757 766 816 863 887 898 913 923 936 995 1016 1078 1092 1153 1192 1209 1226 1259 1292 1305 1341 1400 1410 2817 2834 2844 2899 2916 2979 2989 3061", "structure_Å": "C1 0.00 0.00 2.34; H2 0.69 -1.06 1.54; H3 0.69 0.83 2.56; H4 0.26 -0.80 3.06; C5 -1.47 0.38 2.62; H6 -2.14 -0.46 2.38; H7 -1.58 0.58 3.71; C8 -1.93 1.63 1.89; C9 -1.11 2.86 1.97; H10 -0.28 2.91 2.69; C11 -2.04 4.01 1.86; H12 -1.85 4.97 2.35; C13 -3.39 3.51 1.65; H14 -4.25 4.04 2.12; C15 -3.33 2.02 1.67; H16 -4.14 1.43 2.16; O17 1.28 -2.25 1.35; Ru(s) -0.05 0.05 0.06; Ru(s) -2.29 1.40 -0.24; Ru(s) -0.05 2.81 0.07; Ru(s) -2.33 4.16 -0.27; Ru(s) -5.03 4.11 0.01; Ru(s) -5.00 1.41 0.02; Ru(s) 2.53 -2.60 -0.18; Ru(s) -0.18 -2.69 0.07"}}, "run_times": ["a search for a fragment's poses with the learned potential PET-MAD (72 atoms): 468 s on 16 vCPUs (Intel Xeon).", "a search for a step's saddles with the learned potential PET-MAD (73 atoms): 938 s on 16 vCPUs (Intel Xeon).", "rev-vdW-DF2 search for a saddle and its ends in our DFT code, with the learned potential PET-MAD choosing the steps, 2 runs (73 atoms): 402 to 751 s each on 16 vCPUs (AMD EPYC, Intel Xeon).", "rev-vdW-DF2 relaxation of a slab in our DFT code (56 atoms): 27 s on 16 vCPUs (AMD EPYC).", "rev-vdW-DF2 single point on a slab in our DFT code, with a search for lower electronic states, 3 runs (56 to 73 atoms): 19 to 443 s each on 16 vCPUs (AMD EPYC, Intel Xeon).", "r²SCAN+rVV10 single point on a slab in our DFT code, with a search for lower electronic states, 2 runs (56 to 73 atoms): 134 to 213 s each on 16 vCPUs (AMD EPYC, Intel Xeon).", "optB88-vdW single point on a slab in our DFT code, with a search for lower electronic states, 2 runs (56 to 73 atoms): 45 s each on 16 vCPUs (AMD EPYC).", "RPBE single point on a slab in our DFT code, with a search for lower electronic states, 2 runs (56 to 73 atoms): 57 to 65 s each on 16 vCPUs (Intel Xeon).", "searches for saddles and their ends with a learned potential, and not DFT (73 atoms): 17 s on one shared H100.", "rev-vdW-DF2 force constants of an adsorbate by finite differences in our DFT code, 3 runs (73 atoms): 332 to 495 s each on 16 vCPUs (AMD EPYC)."]}